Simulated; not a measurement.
{"formula": "AgCuAl2Te4", "space_group": "I-42m", "property": "point defect", "of": {"defect": "Al on Cu's site"}, "method": {"name": "DD-RSH-CAM supercell at one k-point, with the atoms held where r²SCAN+rVV10 left them after a search in PBEsol, and corrected for its size", "program": "VASP 6.6.1, with our DFT code for the band gap and the permittivities, and pydefect 0.10.1 for the correction"}, "notes": ["Charges from +2 to −2 were calculated, in a supercell of 48 atoms whose images lie 11.4 Å apart. There, at one mean-value k-point, away from Γ, VASP relaxed 18 defect structures with PBEsol, and then, with r²SCAN+rVV10, the best at each charge that the defect held. A relaxation stops, often at its first step in the second functional, once it is predicted to gain under 4 meV more in the first or 8 meV in the second, and that gain is counted. One that runs out of steps may have up to 50 meV left. The size correction (after Kumagai and Oba) uses a static permittivity of 9.5 to 10.0 by axis.", "The remaining notes are on the crystal's structure and ground state.", "r²SCAN+rVV10 puts Cu's and Ag's filled d levels too high, so such a compound's gap is typically 0.6 to 1.1 eV too narrow, and can close.", "With spin–orbit coupling a gap in r²SCAN+rVV10 is usually too narrow, so it needn't be nearer the real one than the gap without."], "caution": "Some of these results are doubtful; see the notes after them.", "values": {"stable_charges": null, "transition_levels": null}, "structure": {"cell": {"a": 6.072, "c": 12.382}, "sites": [["Ag", "2a", 0, 0, 0], ["Cu", "2b", 0, 0, 0.5], ["Al", "4d", 0, 0.5, 0.25], ["Te", "8i", 0.2368, 0.2368, 0.3747]], "relaxed_in": "r²SCAN+rVV10", "starting_structure": "a calculated one from the Alexandria database"}, "ground_state": {"method": "r²SCAN+rVV10", "program": "our DFT code", "energy_above_hull_meV_per_atom": 22, "magnetic_order": "none"}, "notes_on_the_results": {"notes": ["VASP then ran DD-RSH-CAM on five of the defect's structures and on the perfect cell, with the atoms held. Those are the states that were stable in r²SCAN or might become so, and the hybrid hasn't tested any other charge. The valence-band top is the perfect cell's highest level, moved by r²SCAN's step from its k-point to the true top, and the gap of 1.8 eV is DD-RSH-CAM's by our DFT code. These values leave out spin–orbit coupling, which narrows the ground state's gap by 0.17 eV. DD-RSH-CAM's share of exact exchange falls from 100% at short range to 12% at long range, which is the inverse of the crystal's electronic permittivity, and is half way between at 0.4 Å. In our tests DD-RSH-CAM gives Cu₂O its measured gap, but makes those of CuCl, CuBr and CuI 0.5 to 0.8 eV too wide.", "Its levels in DD-RSH-CAM aren't settled, since at a charge of −1 a carrier has a wide orbital, which in so small a cell gains up to 0.2 eV too much by exchange with itself.", "Counting from the valence-band top, the study from r²SCAN+rVV10's energies, in HSE06's gap of 1.5 eV, has (+2/0) at 1.05 eV. That puts (+2/0) 0.44 eV below HSE06's conduction-band bottom.", "These further numbers aren't settled. By DD-RSH-CAM's own states, at +2, +1, 0, −1 and −2, (+2/0) lies 0.54 eV below the conduction-band bottom, and (0/−1) lies 0.01 eV below the conduction-band bottom. The energy of so spread an electron depends on the cell. At its one k-point, the perfect crystal's lowest empty level lies 0.47 eV above the conduction-band bottom, and the electron gains up to 0.20 eV by exchange with itself."], "on_the_method": {"known_error": "This sort of defect wasn't checked systematically, but donors' levels deeper than 0.1 eV were 0.4 eV from measured ones on average, and anion vacancies' 0.2 eV."}}, "run_times": {"this_property": ["Our DFT code, r²SCAN DFPT permittivity and Born charges with their ground state (8 atoms, 5×5×5 k-mesh, 9×9×9 k-mesh for the density and further k-points of its own for the field's response): 2.3 min on 16 vCPUs (AMD EPYC).", "Our DFT code, RPA@r²SCAN dielectric matrix at one q-point with its ground state (8 atoms, 4 k-points, 952 empty bands, 150 eV screening cutoff): 23 s on 16 vCPUs (AMD EPYC).", "Our DFT code, DD-RSH-CAM single point (8 atoms, 75 k-points): 55 s on 16 vCPUs (AMD EPYC).", "Our DFT code, DD-RSH-CAM's screened stand-in single point with band energies (8 atoms, 75 k-points, bands at 3 k-points): 91 s on 16 vCPUs (AMD EPYC).", "Our DFT code, r²SCAN single point, 2 runs (8 atoms): 7 s (36 k-points) and 14 s (200 k-points) on 4 vCPUs (AMD EPYC).", "Our DFT code, r²SCAN single point with band energies, 2 runs (8 atoms, 36 k-points): 10 s (bands at 14 k-points) and 15 s (bands at 49 k-points) on 4 vCPUs (AMD EPYC).", "Our DFT code, HSE06 single point with band energies (8 atoms, 75 k-points, bands at 3 k-points): 83 s on 16 vCPUs (AMD EPYC).", "Our DFT code, r²SCAN single point with band energies (8 atoms, 75 k-points, bands at 4 k-points): 8 s on 4 vCPUs (AMD EPYC).", "Our DFT code, r²SCAN DFPT Γ-point phonons, permittivity and Born charges with their ground state (8 atoms, 5×5×5 k-mesh, 9×9×9 k-mesh for the density and further k-points of its own for the field's response): 2.0 min on 16 vCPUs (AMD EPYC).", "pydefect, finite-size charge corrections, 23 runs: 2 to 3 s each on 4 vCPUs (AMD EPYC), summing to 51 s.", "Its runs, timed or not, include those on the perfect crystal, and the semilocal search for the defect's structures."]}}